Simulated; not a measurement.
{"formula": "C6H10N4O4", "space_group": "P-1", "property": "relaxed structure and formation energy", "method": {"name": "r²SCAN+rVV10", "program": "dft", "known_error": "On molecular and organic crystals with hydrogen in our tests, none with a Hubbard U, it put 14 formation energies 0.1 eV per atom below their measured enthalpies, and made volumes 5% too small, on average. Its competing phases and elements may have used any of our builds. Put on one zero, their energies agreed within 0.13 meV per atom in nine of ten, but about one magnetic run in fifty ended in another state."}, "notes": ["The hull is built from a list of measured and predicted phases of these elements, in the same method. Most of those were relaxed by a learned potential and then loosely by DFT, which in a few left the potential's cell as it was.", "The formation energy leaves out zero-point energy, which matters with so much hydrogen, and in our tests those of compounds rich in N–H bonds lay 0.06 to 0.19 eV per atom below their measured enthalpies.", "The cohesive energy is relative to free atoms, and not to free molecules.", "An organic compound can lie far above the hull and still keep, since its bonds change only over high barriers.", "The groups are judged by their atoms' distances, and leave out bonds to metals.", "A label such as C1 counts that element's sites, in the structure's order.", "The formation energy is relative to graphite, H₂ molecules, O₂ molecules and N₂ molecules.", "In a crystal of molecules, the gap in r²SCAN+rVV10 was typically 35 to 45% narrower than by G₀W₀ in our tests."], "caution": "Some of these results are doubtful; see the notes after them.", "structure": {"cell": {"a": 6.312, "b": 7.352, "c": 10.438, "alpha": 74.04, "beta": 87.91, "gamma": 67.26}, "sites": [["C", "2i", 0.0397, 0.2876, 0.0974], ["C", "2i", 0.1753, 0.1319, 0.9159], ["C", "2i", 0.232, 0.6849, 0.0739], ["C", "2i", 0.2768, 0.294, 0.4916], ["C", "2i", 0.3497, 0.7755, 0.6138], ["C", "2i", 0.3685, 0.7972, 0.3785], ["H", "2i", 0.086, 0.8199, 0.2239], ["H", "2i", 0.1702, 0.8791, 0.5868], ["H", "2i", 0.1963, 0.4519, 0.4277], ["H", "2i", 0.2095, 0.2835, 0.5897], ["H", "2i", 0.2344, 0.1946, 0.4458], ["H", "2i", 0.3166, 0.5583, 0.9182], ["H", "2i", 0.3789, 0.1136, 0.0716], ["H", "2i", 0.3588, 0.6223, 0.6679], ["H", "2i", 0.4284, 0.8296, 0.6787], ["H", "2i", 0.4808, 0.7842, 0.2959], ["O", "2i", 0.0791, 0.3303, 0.196], ["O", "2i", 0.1592, 0.8359, 0.3622], ["O", "2i", 0.3339, 0.0308, 0.8605], ["O", "2i", 0.4308, 0.6253, 0.1205], ["N", "2i", 0.0489, 0.7955, 0.1327], ["N", "2i", 0.1799, 0.6498, 0.9592], ["N", "2i", 0.211, 0.1751, 0.0309], ["N", "2i", 0.4748, 0.7684, 0.4942]], "relaxed_in": "r²SCAN+rVV10", "before_relaxation": {"source": "a measured one from the Crystallography Open Database", "space_group": "P-1", "cell": {"a": 6.297, "b": 7.674, "c": 10.557, "alpha": 74.94, "beta": 87.6, "gamma": 67.68}, "sites": [["C", "2i", 0.0397, 0.2889, 0.0959], ["C", "2i", 0.1732, 0.1301, 0.9186], ["C", "2i", 0.2322, 0.6819, 0.0739], ["C", "2i", 0.283, 0.2931, 0.4868], ["C", "2i", 0.337, 0.7722, 0.6119], ["C", "2i", 0.37, 0.7912, 0.3806], ["H", "2i", 0.083, 0.818, 0.2091], ["H", "2i", 0.1753, 0.8553, 0.5849], ["H", "2i", 0.2137, 0.4263, 0.4299], ["H", "2i", 0.2162, 0.2873, 0.5726], ["H", "2i", 0.2526, 0.2028, 0.4463], ["H", "2i", 0.294, 0.571, 0.9279], ["H", "2i", 0.349, 0.126, 0.0648], ["H", "2i", 0.3491, 0.6406, 0.6598], ["H", "2i", 0.3969, 0.8275, 0.669], ["H", "2i", 0.477, 0.775, 0.3135], ["O", "2i", 0.0792, 0.3313, 0.1922], ["O", "2i", 0.1624, 0.8308, 0.3603], ["O", "2i", 0.3297, 0.0283, 0.8654], ["O", "2i", 0.4296, 0.6199, 0.1212], ["N", "2i", 0.0505, 0.7949, 0.1306], ["N", "2i", 0.1797, 0.6461, 0.9614], ["N", "2i", 0.2089, 0.1747, 0.0315], ["N", "2i", 0.4699, 0.7622, 0.496]]}}, "values": {"formation_energy_eV_per_atom": -0.512, "energy_above_hull_meV_per_atom": 109, "cohesive_energy_eV_per_atom": 4.69, "band_gap_eV": 4.04, "gap_is_direct": false, "least_direct_gap_eV": 4.09, "density_g_per_cm3": 1.57, "volume_Å3_per_atom": 8.92, "magnetic_order": "none", "covalent_groups_of_non_metals_per_formula_unit": {"C3H3N3O3": 1, "C3H7NO": 1}, "dimensions_of_bonding": 0, "is_polar": false, "nearest_neighbours_Å": {"H–N": 1.03, "C–H": 1.09, "C–O": 1.21, "C–N": 1.33}, "neighbours": {"C1, C2 and C3": "1 O at 1.21 to 1.23 Å and 2 N at 1.37 to 1.38 Å", "C4 and C5": "3 H at 1.09 Å and 1 N at 1.45 to 1.46 Å", "C6": "1 H at 1.10 Å, 1 O at 1.25 Å and 1 N at 1.33 Å (O–C–N 124°)", "H1": "1 N at 1.07 Å, facing 1 O at 1.58 Å (N–H···O 175°)", "H2, H3, H4, H5, H8, H9 and H10": "1 C at 1.09 to 1.10 Å", "H6 and H7": "1 N at 1.03 Å, facing 1 O at 1.76 to 1.77 Å (N–H···O 169 to 170°)", "O1, O2, O3 and O4": "1 C at 1.21 to 1.25 Å", "N1, N2 and N3": "1 H at 1.03 to 1.07 Å and 2 C at 1.37 to 1.38 Å (C–N–C 124 to 125°)", "N4": "3 C (1 at 1.33, 1 at 1.45 and 1 at 1.46 Å)"}, "lowest_mixture_of_other_formulas": [{"formula": "NH4CH2O2N", "space_group": "Ibam", "share_of_atoms": 0.573, "formation_energy_eV_per_atom": -0.731, "structure_is_from": "the Materials Project"}, {"formula": "NH4HCO3", "space_group": "Pccn", "share_of_atoms": 0.208, "formation_energy_eV_per_atom": -0.965, "structure_is_from": "the Materials Project"}, {"formula": "C", "share_of_atoms": 0.177}, {"formula": "N2", "space_group": "P4_2/mnm", "share_of_atoms": 0.042, "formation_energy_eV_per_atom": -0.047, "structure_is_from": "the Materials Project"}], "energy_above_that_mixture_meV_per_atom": 109}, "measured": ["Measured at 150 K: a = 6.297 Å, b = 7.674 Å, c = 10.557 Å, α = 74.94°, β = 87.60° and γ = 67.68° (Lewis et al., Crystal Growth & Design, 2005; COD 4504947). The relaxed volume is 5.8% smaller. In the measured cell, the relaxed fractional coordinates put every atom but H within 0.10 Å of its measured place, and every H within 0.24 Å. A measured place of H is often rough, above all where it was found with X-rays, which hardly see H and put it too near the atom that it is bonded to.", "Measured: volume 9.37 Å³/atom (293 K, diffraction).", "Measured: volume 9.47 Å³/atom (150 K, diffraction)."], "notes_on_the_results": {"notes": ["DFT reaches this structure both by itself and after a learned potential has taken the relaxation's first steps. No distortion of lower symmetry was looked for, except any that an order of spins or orbitals brings, so the crystal may be unstable against one.", "Its volume ends 6% smaller than in the measured structure from which it began. The calculation leaves out thermal and zero-point expansion.", "The strongest bonds, judged by their lengths, form separate C₃H₃O₃N₃ and C₃H₇ON groups, and the shortest contact between those is H–O at 1.58 Å. Between atoms other than H it is O–N at 2.64 Å.", "Learned potentials relaxed some other structures of this formula and put them higher, and DFT didn't calculate them, so one may still be lower.", "The relaxed crystal is itself among the listed phases, and the Materials Project or the COD lists a sample in its space group.", "No moments survive from a start with parallel spins.", "The band gap is indirect, from a point near k = (0.23, 0.4, 0.29) to Γ. The least direct gap lies at the zone-boundary point k = (0, 0, 0.5). Here k is in the reciprocal axes of the conventional cell."]}, "run_times": {"relaxation_and_ground_state": ["The learned potential PET-MAD, first guess at the structure, which DFT may not use (48 atoms): 29 s on 4 vCPUs (Intel Xeon).", "r²SCAN+rVV10 single point, 2 runs (48 atoms, 24 k-points, spin-polarised): 6 s each on 16 vCPUs (AMD EPYC).", "r²SCAN+rVV10 relaxation, 6 runs (48 atoms): from 7 s (24 k-points, 2 steps) to 41 s (24 k-points, 17 steps) on 16 vCPUs, summing to 1.8 min.", "r²SCAN+rVV10 single point with band energies, 3 runs (48 atoms, 24 k-points): from 5 s (bands at 15 k-points) to 10 s (bands at 107 k-points) on 16 vCPUs (AMD EPYC), summing to 22 s.", "Together these used 40 vCPU-minutes."]}}